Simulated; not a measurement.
{"formula": "Ag2In2Te3S", "space_group": "C2", "property": "refractive index and optical absorption", "method": {"name": "r²SCAN+rVV10 by independent particles, moved to HSE06's gap, without excitons, local fields, phonons or spin–orbit coupling", "program": "dft", "known_error": "In our tests on 54 crystals with direct gaps over 1.2 eV, it missed the refractive index measured below the gap by 3% on average, while Abbe numbers were about a quarter too high, and absorption near the edge was often only half the measured."}, "notes": ["If p, d or f levels of Te form a band edge, spin–orbit coupling mixes them, which can shrink the spread between polarisations.", "The onsets share the error of HSE06's gap. In our tests on 80 compounds of Cu or Ag, HSE06 missed the measured gap by 0.35 eV on average, and was usually too narrow.", "The remaining notes are on the crystal's structure and ground state.", "r²SCAN+rVV10 puts Cu's and Ag's filled d levels too high, so such a compound's gap is typically 0.6 to 1.1 eV too narrow, and can close.", "With spin–orbit coupling a gap in r²SCAN+rVV10 is usually too narrow, so it needn't be nearer the real one than the gap without."], "caution": "Some of these results are doubtful; see the notes after them.", "values": {"refractive_index_at_long_wavelengths": 2.9, "electronic_permittivity": 8.44, "refractive_index_at_589_nm": 3.34, "refractive_index_at_589_nm_by_polarisation": {"nearly perpendicular to the bc plane": 3.3, "along b": 3.34, "at 6° from c": 3.36}, "birefringence_at_long_wavelengths": 0.025, "birefringence_at_589_nm": 0.061, "abbe_number": null, "onset_of_direct_absorption_at_1_per_μm_eV": 1.18, "onset_above_band_gap_eV": 0.12, "onset_of_direct_absorption_at_10_per_μm_eV": 2.2, "direct_absorption_at_589_nm_per_μm": 8.4, "efficiency_of_an_ideal_solar_cell_0.5_μm_thick_by_direct_absorption_percent": 29.3}, "structure": {"cell": {"a": 13.755, "b": 6.363, "c": 6.275, "beta": 116.11}, "sites": [["Ag", "4c", 0.1116, 0, 0.8259], ["In", "4c", 0.1214, 0.4683, 0.3818], ["Te", "2a", 0, 0.7342, 0], ["Te", "4c", 0.2482, 0.2222, 0.2358], ["S", "2b", 0, 0.2517, 0.5]], "relaxed_in": "r²SCAN+rVV10", "starting_structure": "a calculated one, made by putting other elements into a structure from the Materials Project or the Crystallography Open Database and relaxing it with the learned potential PET-OMat"}, "ground_state": {"method": "r²SCAN+rVV10", "program": "dft", "energy_above_hull_meV_per_atom": 22, "magnetic_order": "none"}, "notes_on_the_results": {"notes": ["Every transition is moved up by 0.46 eV, which makes the least direct gap 1.06 eV, as in HSE06. That is also its band gap.", "The transition across r²SCAN+rVV10's least direct gap, at Γ, is allowed: its Kane energy 2|p|²/m is 2.7 eV, as a mean over polarisations. Another strong transition lies only 0.13 eV higher, and isn't counted.", "Some polarisation reaches 1 per μm at 1.08 eV, and at 1.26 eV all of them do, a spread of 0.18 eV.", "Up to 8 eV, the mean ε₂, smoothed, has peaks of 7.6 at 2.6 eV and 10 at 5.2 eV.", "Light of 589 nm lies above the direct gap, so the index there is the real part of a complex one, which we haven't tested and which can change fast with the wavelength. The mean index rises by 0.2869 from 656 to 486 nm, for an Abbe number of 8.1, which doesn't count, since the crystal absorbs at or near those wavelengths.", "Sunlight (AM1.5G) offers 45.2 mA/cm² above the band gap of 1.06 eV, of which a film 500 nm thick on a mirror, with no reflection at its front, absorbs 41.4. With only the radiative loss of a perfect absorber with that gap, a film's efficiency would be 29.3%.", "Spin–orbit coupling, which is left out, narrows the least direct gap by 0.15 eV, and may move the onsets by as much. The absorption at 589 nm could then be much stronger."]}, "run_times": {"this_property": ["HSE06 single point with band energies (8 atoms, 60 k-points, bands at 1 k-point): 2.0 min on 16 vCPUs (Intel Xeon).", "HSE06 single point (8 atoms, 60 k-points): 2.2 min on 16 vCPUs (AMD EPYC).", "r²SCAN+rVV10 single point with independent-particle optics, 2 runs (8 atoms, 128 k-points): 53 s (1 k-point for the optics, 14 empty bands) and 19 min (44 empty bands) on 4 vCPUs (Intel Xeon).", "Together these used 2.4 vCPU-hours."]}}